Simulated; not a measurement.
{"formula": "Tl3AsS3", "space_group": "R3m", "property": "second-order optical susceptibility", "method": {"name": "r²SCAN perturbation theory to third order, for the electrons at low frequency with the ions held, on the structure from r²SCAN+rVV10", "program": "The DFT code, with our own scripts for the figures over directions", "known_error": "In our tests on CdTe, ZnGeP₂, GaAs and ZnO, whose gaps in r²SCAN are under 1.5 eV, the largest entries were 1.2, 1.2, 1.35 and 3.2 times those measured with infrared light (ZnO's by Zu et al., arXiv:2304.14532), and a smaller entry was far rougher."}, "notes": ["The response has local fields but no excitons, and keeps r²SCAN's own gap, which is about 1.2 eV on its k-mesh, though a mesh can miss the band edges.", "d is half of χ⁽²⁾, in Voigt's notation with x along a and z along c. Symmetry, and Kleinman's at low frequency, gives the entries that aren't listed, and all change sign in the inverted crystal.", "A powder's d is Kurtz and Perry's root mean square over orientations, which ignores phase matching. The largest d is a size, without its sign.", "The tests that give the known error had no compound of Tl.", "The values leave out spin–orbit coupling.", "The remaining notes are on the crystal's structure and ground state.", "Without spin–orbit coupling, a narrow gap in r²SCAN+rVV10 of a compound of Sb, Te, Hg or Tl can be too wide as well as too narrow."], "values": {"powder_d_pm_per_V": 26.5, "largest_d_with_pump_and_harmonic_polarised_alike_pm_per_V": 36.1, "light_polarised_for_that_d": "at θ = 60° from z and φ = −30° from x", "d_pm_per_V": {"d31": -26.8, "d22": -11.0, "d33": 9.6}, "refractive_indices_for_light_polarised": {"across c": 3.06, "along c": 2.853}, "miller_ratio_pm_per_V": 0.053}, "structure": {"cell": {"a": 9.561, "c": 7.005}, "sites": [["Tl", "9b", 0.1289, 0.8711, 0], ["As", "3a", 0, 0, 0.575], ["S", "9b", 0.1227, 0.8773, 0.4344]], "relaxed_in": "r²SCAN+rVV10", "starting_structure": "a measured one from the Crystallography Open Database"}, "ground_state": {"method": "r²SCAN+rVV10", "program": "dft", "energy_above_hull_meV_per_atom": 0, "magnetic_order": "none"}, "notes_on_the_results": {"notes": ["Miller's ratio is the powder's d over the cube of the mean linear susceptibility. The run bounds its own numerical error at 0.05 pm/V in an entry of d."]}, "run_times": {"this_property": ["r²SCAN DFPT Raman tensors and χ⁽²⁾ with their ground state (7 atoms, 4×4×4 k-mesh, 7×7×7 k-mesh for the density and further k-points of its own for the field's response): 2.5 min on 16 vCPUs (AMD EPYC)."]}}